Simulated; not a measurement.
{"formula": "Rb2Cd2SbP", "space_group": "P-6m2", "property": "relaxed structure and formation energy", "method": {"name": "r²SCAN+rVV10", "program": "dft"}, "notes": ["A learned potential took the relaxation's first steps, and DFT finished it. No distortion of lower symmetry was looked for, except any that an order of spins or orbitals brings, so the crystal may be unstable against one.", "The values with spin–orbit coupling rest on a further run, with no atom moved. All the others leave it out.", "The hull is built from a list of measured and predicted phases of these elements, in the same method. Most of those were relaxed by a learned potential and then loosely by DFT, which in a few left the potential's cell as it was.", "A label such as Cd1 counts that element's sites, in the structure's order.", "Our list of phases has no other structure of this formula, so none was compared."], "caution": "Some of these results are doubtful; see the notes after them.", "structure": {"cell": {"a": 4.645, "c": 10.622}, "sites": [["Rb", "2g", 0, 0, 0.2386], ["Cd", "1c", "1/3", "2/3", 0], ["Cd", "1f", "2/3", "1/3", 0.5], ["Sb", "1d", "1/3", "2/3", 0.5], ["P", "1e", "2/3", "1/3", 0]], "relaxed_in": "r²SCAN+rVV10", "before_relaxation": {"source": "a calculated one from the Open Quantum Materials Database", "space_group": "P-6m2", "cell": {"a": 4.683, "c": 10.776}, "sites": [["Rb", "2g", 0, 0, 0.2396], ["Cd", "1c", "1/3", "2/3", 0], ["Cd", "1f", "2/3", "1/3", 0.5], ["Sb", "1d", "1/3", "2/3", 0.5], ["P", "1e", "2/3", "1/3", 0]]}}, "values": {"formation_energy_eV_per_atom": -0.427, "energy_above_hull_meV_per_atom": 60, "cohesive_energy_eV_per_atom": 2.2, "band_gap_eV": 0.0, "states_at_fermi_level_per_eV_per_atom": 0.02, "unenhanced_sommerfeld_coefficient_mJ_per_K2_per_mol_of_atoms": 0.05, "density_g_per_cm3": 4.59, "volume_Å3_per_atom": 33.09, "magnetic_order": "none", "formation_energy_with_spin_orbit_eV_per_atom": -0.428, "band_gap_with_spin_orbit_eV": 0.0, "states_at_fermi_level_with_spin_orbit_per_eV_per_atom": 0.006, "dimensions_of_bonding": 3, "is_polar": false, "nearest_neighbours_Å": {"Cd–P": 2.68, "Cd–Sb": 2.68, "Rb–P": 3.69}, "neighbours": {"Rb": "3 P at 3.69 Å, 6 Cd (3 at 3.69 and 3 at 3.86 Å) and 3 Sb at 3.86 Å", "Cd1": "3 P at 2.68 Å [CdP₃ trigonal plane]", "Cd2": "3 Sb at 2.68 Å [trigonal plane]", "Sb": "3 Cd at 2.68 Å and 6 Rb at 3.86 Å", "P": "3 Cd at 2.68 Å and 6 Rb at 3.69 Å [PCd₃Rb₆ tricapped trigonal prism]"}, "lowest_mixture_of_other_formulas": [{"formula": "RbCdP", "space_group": "P4/nmm", "share_of_atoms": 0.5, "formation_energy_eV_per_atom": -0.465, "structure_is_from": "Alexandria"}, {"formula": "RbCdSb", "space_group": "P4/nmm", "share_of_atoms": 0.5, "formation_energy_eV_per_atom": -0.508, "structure_is_by_analogy": true}], "energy_above_that_mixture_meV_per_atom": 60}, "notes_on_the_results": {"notes": ["The states at the Fermi level are averaged over about 0.1 eV. Its bands overlap so little that this average may be what gives it most of them, so they and the Sommerfeld coefficient are only rough.", "Through its 3 P, Cd1 shares corners with 6 Cd (Cd–P–Cd 120°). That count leaves out Rb and Sb.", "The formation energy is relative to bcc Rb, hcp Cd, rhombohedral Sb and black P (measured enthalpies usually start from red P or else from white P, which lies higher).", "No lower state came from starting with parallel spins.", "Any gap is under 0.05 eV, as the valence and conduction bands touch or nearly do.", "With spin–orbit coupling any gap is at most 0.02 eV.", "Its bands, in r²SCAN+rVV10, touch or overlap only slightly, and that functional can close a real gap."], "on_the_method": {"known_error": "On compounds with a large volume per atom in our tests, it missed measured formation enthalpies by 0.06 eV per atom and volumes by 1.7% on average. Its competing phases and elements may have used any of our builds. Put on one zero, their energies agreed within 0.13 meV per atom in nine of ten, but about one magnetic run in fifty ended in another state."}}, "run_times": {"relaxation_and_ground_state": ["The learned potential PET-MAD, first guess at the structure, which DFT may not use (6 atoms): 10 s on 4 vCPUs (Intel Xeon).", "r²SCAN+rVV10 single point, 5 runs (6 atoms): from 9 s (256 k-points, light settings) to 25 s (256 k-points, spin-polarised, light settings) on 4 vCPUs (Intel Xeon), summing to 94 s.", "r²SCAN+rVV10 relaxation (6 atoms, 256 k-points, 4 steps): 19 s on 4 vCPUs (Intel Xeon).", "r²SCAN+rVV10 single point with band energies, 2 runs (6 atoms, 324 k-points): 18 s (bands at 114 k-points) and 24 s (bands at 321 k-points) on 16 vCPUs (Intel Xeon).", "r²SCAN+rVV10 single point with band energies, 2 runs (6 atoms, 324 k-points): 17 s (bands at 9 k-points) and 30 s (bands at 21 k-points) on 4 vCPUs (Intel Xeon).", "r²SCAN+rVV10 single point with density of states (6 atoms, 147 k-points, 1,176-point k-mesh for the density of states): 43 s on 4 vCPUs (Intel Xeon).", "r²SCAN+rVV10+SOC single point with density of states (6 atoms, 147 k-points, 1,176-point k-mesh for the density of states): 58 s on 16 vCPUs (Intel Xeon).", "r²SCAN+rVV10+SOC single point with band energies (6 atoms, 147 k-points, bands at 9 k-points): 20 s on 16 vCPUs (Intel Xeon).", "Together these used 46 vCPU-minutes."]}}